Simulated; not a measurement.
{"formula": "K2Os(NO)(NO2)2Cl3", "space_group": "P2_1/m", "property": "Mössbauer parameters", "of": {"nucleus": "189Os"}, "method": {"name": "r²SCAN", "program": "dft", "known_error": "These runs use's own PAW data, which differ from the ground state's."}, "notes": ["The parameters are for atoms at rest. Velocities are for the γ ray of 36.2 keV. The coupling is eQVzz, for the ground level's tabulated quadrupole moment Q of +860 mb (Stone, IAEA, INDC(NDS)-0833, 2021).", "The isomer shift is against a source of ¹⁸⁹Ir, from the density at the nucleus by a straight line that is fitted to the measured shifts of 5 sites. So few sites, none of them in an alloy, make the known error itself unsure, and three of them are complex ions, which we calculated in salts of our own choice. We haven't compared this nucleus's calculated couplings with measured ones.", "Spin–orbit coupling is left out, which can move the gradients at and beside Os. In our tests it moved some heavy elements' by next to nothing, and Bi's in Bi₂Se₃ by over half.", "The remaining notes are on the crystal's structure and ground state.", "A measured crystal that otherwise matches it is reported with a distortion to a lower symmetry, which the calculated one lacks.", "The gap in r²SCAN is typically 20 to 30% too narrow, by our tests."], "values": {"sites": {"Os": {"isomer_shift_mm_per_s": 0.4, "quadrupole_coupling_mm_per_s": -3.46, "Vzz_1e21_V_per_m2": -4.85, "asymmetry": 0.0, "Vzz_axis": "at 13° to its shortest bond (to N)"}}}, "structure": {"cell": {"a": 6.858, "b": 7.645, "c": 10.362, "beta": 102.24}, "sites": [["K", "2e", 0.1025, 0.25, 0.1274], ["K", "2e", 0.7187, 0.25, 0.466], ["Os", "2e", 0.3866, 0.25, 0.7652], ["N", "2e", 0.4991, 0.25, 0.9321], ["N", "4f", 0.1952, 0.057, 0.8024], ["Cl", "2e", 0.211, 0.25, 0.545], ["Cl", "4f", 0.3981, 0.5283, 0.2955], ["O", "2e", 0.5568, 0.25, 0.0451], ["O", "4f", 0.128, 0.5542, 0.719], ["O", "4f", 0.1521, 0.0511, 0.913]], "relaxed_in": "r²SCAN", "starting_structure": "a measured one from the Crystallography Open Database"}, "ground_state": {"method": "r²SCAN", "program": "dft", "energy_above_hull_meV_per_atom": 87, "magnetic_order": "none"}, "notes_on_the_results": {"notes": ["By Löwdin's projections in the DFT code, Os's d orbitals hold 6.40 electrons, and dxy + dx²−y² − (dxz + dyz)/2 − dz² is +0.42, with z along the axis of Vzz. These counts move charge from anions to cations, so they compare only between sites with like neighbours, and to about 0.03 electron. A positive imbalance makes Vzz more positive, but uneven p orbitals, which aren't counted, often outweigh it.", "The remaining notes are on the crystal's structure and ground state.", "The crystal's relaxation began in space group P-1 with 28 atoms in the primitive cell, and ended within 0.03 Å of the higher symmetry of space group P2_1/m."]}, "run_times": {"this_property": ["r²SCAN single point with electric field gradients (28 atoms, 80 k-points): 55 s on 4 vCPUs (Intel Xeon).", "r²SCAN single point (28 atoms, 80 k-points): 29 s on 16 vCPUs (AMD EPYC).", "Together these used 11 vCPU-minutes."]}}